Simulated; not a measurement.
{"formula": "Pd2Al13", "space_group": "P-1", "property": "Bader charges", "method": {"name": "r²SCAN, with Bader's analysis of the density", "program": "our DFT code", "known_error": "In our tests on over 100 crystals, our DFT code's and VASP's mean charges of an element differed by 0.01 e in the median, and by about 0.3 e at most, in perchlorates, where our DFT code's match a calculation with all the electrons."}, "notes": ["Sites are numbered by element in the order of the structure's list, and are given only where an element's atoms differ by 0.05 e or more.", "A Bader charge is not an oxidation state: in a salt it's usually smaller, and in an alloy it also counts how the atoms share the space.", "Our own script averages the atoms' charges, and gives any maximum of the density on a bond between two like atoms of a non-metal or metalloid to those atoms.", "Electrons between the atoms, as in an electride, count as an atom's unless the density has a maximum there."], "structure": {"cell": {"a": 4.805, "b": 6.361, "c": 8.32, "alpha": 72.15, "beta": 74.27, "gamma": 82.18}, "sites": [["Pd", "2i", 0.154, 0.7926, 0.4635], ["Al", "1a", 0, 0, 0], ["Al", "2i", 0.0538, 0.4034, 0.731], ["Al", "2i", 0.2056, 0.1932, 0.2129], ["Al", "2i", 0.2647, 0.6038, 0.9336], ["Al", "2i", 0.3133, 0.0069, 0.6595], ["Al", "2i", 0.407, 0.4013, 0.401], ["Al", "2i", 0.477, 0.7974, 0.1354]], "relaxed_in": "r²SCAN", "starting_structure": "a calculated one from the Alexandria database"}, "values": {"mean_charges_e": {"Pd": -2.04, "Al": 0.31}, "charges_of_unlike_sites_e": {"Al1": 0.01, "Al2": 0.31, "Al3": 0.34, "Al4": 0.07, "Al5": 0.53, "Al6": 0.54, "Al7": 0.25}, "mean_basin_volumes_Å3": {"Pd": 24.0, "Al": 14.2}}, "ground_state": {"method": "r²SCAN", "program": "our DFT code", "energy_above_hull_meV_per_atom": 56, "magnetic_order": "none"}, "run_times": {"this_property": ["Our DFT code, r²SCAN single point with Bader charges (15 atoms, 420 k-points): 26 s on 16 vCPUs (AMD EPYC)."]}}